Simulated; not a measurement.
{"formula": "Sr2ZnPdO5", "space_group": "Cmc2_1", "property": "point defect", "of": {"defect": "interstitial H"}, "method": {"name": "r²SCAN supercell at one k-point, searched from several starting structures in PBEsol, corrected for its size, and set against HSE06's band edges", "program": "VASP 6.6.1, with our DFT code for the band edges and the permittivity, and pydefect 0.10.1 for the correction"}, "notes": ["Charges from +1 to −1 were calculated, in a supercell of 90 atoms whose images lie 10.3 Å apart. There, at one mean-value k-point, away from Γ, VASP relaxed twelve defect structures with PBEsol, and then, with r²SCAN, the best at each charge that the defect held. A relaxation stops, often at its first step in the second functional, once it is predicted to gain under 4 meV more in the first or 8 meV in the second, and that gain is counted. One that runs out of steps may have up to 50 meV left. The size correction (after Kumagai and Oba) uses a static permittivity of 12.5 to 17.6 by axis.", "Only its likeliest places were calculated, so a lower one may have been missed. Only the nearest neighbours are listed, so longer bonds may be left out.", "The remaining notes are on the crystal's structure and ground state.", "The gap of an oxide of Zn, Cd, In or tetravalent Sn in r²SCAN is often half the real one."], "caution": "Some of these results are doubtful; see the notes after them.", "structure": {"cell": {"a": 3.28, "b": 14.184, "c": 10.296}, "sites": [["Sr", "4a", 0, 0.0998, 0], ["Sr", "4a", 0, 0.1297, 0.3717], ["Zn", "4a", 0, 0.4496, 0.2193], ["Pd", "4a", 0, 0.2174, 0.6521], ["O", "4a", 0, 0.0723, 0.6232], ["O", "4a", 0, 0.2745, 0.0289], ["O", "4a", 0, 0.2989, 0.2735], ["O", "4a", 0, 0.358, 0.678], ["O", "4a", 0, 0.4989, 0.3881]], "relaxed_in": "r²SCAN", "starting_structure": "a calculated one from the Alexandria database"}, "values": {"host_band_gap_eV": 1.92, "stable_charges": null, "transition_levels": [{"charges": "+1/0", "above_valence_band_eV": null, "below_conduction_band_eV": null}, {"charges": "0/-1", "above_valence_band_eV": null, "below_conduction_band_eV": null}], "formation_energy_with_fermi_level_at_valence_band_top_eV": {"+1": -0.56, "0": null, "-1": 2.48}, "formation_energy_with_fermi_level_in_mid_gap_eV": null, "growth_for_these_energies": {"chemical_potentials_from_elements_at_0_K_eV": {"H": -1.53}, "in_equilibrium_with": ["the phases into which the crystal would decompose, in its place", "solid ZnO from the Materials Project", "solid Sr₂Pd₃O₈ from Alexandria", "solid Sr₃ZnPdO₆ (structure by analogy)", "solid Sr(OH)₂ from the Materials Project", "solid SrPd₃O₄ from the Materials Project"]}, "unpaired_electrons": {"+1": 0, "0": 1, "-1": 0}}, "ground_state": {"method": "r²SCAN", "program": "our DFT code", "energy_above_hull_meV_per_atom": 63, "magnetic_order": "none"}, "notes_on_the_results": {"notes": ["Aligned by the mean electrostatic potential, HSE06's valence-band top lies 0.91 eV below r²SCAN's, and its conduction-band bottom 0.35 eV above r²SCAN's, whose gap is 0.65 eV with the supercell's settings. Unless it is said below, a deep level stays put while those edges move, so its depth changes by that edge's shift.", "The charges' crossing (+1/−1) lies 1.52 eV above the valence-band top.", "At a charge of +1, it has 1 O at 1.02 Å. At a charge of −1, it has 1 O at 1.01 Å, and 2 O atoms have moved 0.6 to 0.8 Å off their sites. At a charge of 0 the defect has the localised electron. 44% of its orbital is on one Pd, with 42% in all on four O nearby. The Pd's 6 bonds to O, of 2.04 to 2.09 Å, lengthen by between 0.00 and 0.15 Å.", "By these energies the crystal can't form from O₂ at 1000 K and 1 bar (−1.10 eV for O), so, of the growths that its competing phases allow, the one that needs the least of that gas is taken, whether or not it is the best. These energies put the crystal 63 meV per atom above its competing phases of other formulas, so it is taken as level with them, which narrows the chemical potentials' range or fixes them. From H₂ gas at 1000 K and 1 bar, whatever else that would form, H⁺ costs −1.39 eV with the Fermi level at the valence-band top.", "The following capture's numbers are only for information, and aren't settled, since the energy of one of its two charges isn't. At a charge of 0 the defect can capture a hole from the valence-band top, which frees 1.36 eV. The atoms then move, by 2.0 amu^½ Å in mass-weighted distance, and give 0.50 eV to phonons, so the emission peaks at 0.86 eV. Of that relaxation, 0.15 eV is the correction for the cell's size, mostly for the ions' polarisation beyond it. The motion and its forces are only those within the cell. By the forces that set off that motion, the phonons' mean energy is 45 meV, and so the Huang–Rhys factor is 11. That makes the band 0.35 eV wide at half its height in the cold, and 0.42 eV at 300 K. The two states' parabolas cross 0.37 eV up, which is the classical barrier to capture without light. Any error in HSE06's gap passes into these energies.", "At a charge of 0 the electron is loosely trapped. In our tests such ones came out up to 1.1 eV deeper than in HSE06, so that charge's energy and levels aren't settled. That charge may be the lowest in mid-gap, so the energy there isn't settled. H is bonded at −1 as it is at +1, so it isn't a hydride there, and the two electrons are on the host.", "These numbers aren't settled, and are only for information. The charges that came out stable are +1, 0 and −1. With the Fermi level at the valence-band top, the formation energy came out at 0.80 eV at a charge of 0. A localised carrier's energy is from an orbital of the distorted cell without it, and moves with its band edge from r²SCAN to HSE06. Counted from the valence-band top, the runs put the level (+1/0) at 1.36 eV and the level (0/−1) at 1.68 eV. In mid-gap the formation energy came out at 0.40 eV.", "Steam and hydrogen's other gaseous compounds are counted only as solids at 0 K, so in a crystal that hydrogen reduces easily the true formation energy is higher. With the Fermi level less than 0.56 eV above the valence-band top its energy is below zero, so it would form until it had pushed the Fermi level back. No growth is in equilibrium with so unstable a crystal. Its own atoms' chemical potentials are on average 0.06 eV higher than those that are used, and one element's may be many times that, which would shift the formation energies, but not the levels."], "on_the_method": {"known_error": "This sort of defect wasn't checked systematically, but donors' levels deeper than 0.1 eV were 0.4 eV from measured ones on average, and anion vacancies' 0.6 eV; formation energies were 0.5 eV off for Schottky and Frenkel pairs, nearly all in halides, and a like calculation of neutral oxygen vacancies was 0.8 eV off."}}, "run_times": {"this_property": ["Our DFT code, r²SCAN single point (18 atoms, 81 k-points): 49 s on 4 vCPUs (Intel Xeon).", "Our DFT code, HSE06 single point with band energies (18 atoms, 80 k-points, bands at 4 k-points): 2.2 min on 16 vCPUs (AMD EPYC).", "Our DFT code, r²SCAN single point with band energies (18 atoms, 80 k-points, bands at 4 k-points): 23 s on 4 vCPUs (Intel Xeon).", "Our DFT code, r²SCAN DFPT Γ-point phonons, permittivity and Born charges with their ground state (18 atoms, 120 k-points, further k-points of its own for the field's response): 76 s on 16 vCPUs (AMD EPYC).", "pydefect, finite-size charge corrections, 19 runs: 2 to 4 s each on 4 vCPUs (AMD EPYC), summing to 45 s.", "Its runs, timed or not, include those on the perfect crystal, and any on an element, but not those behind its hull of competing phases."]}}